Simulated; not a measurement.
{"formula": "Ba2PdPt3Bi4", "space_group": "P-4m2", "property": "orbital make-up of the electronic states", "method": {"name": "r²SCAN+rVV10, with Löwdin's projections of the states", "program": "our DFT code", "known_error": "In our tests on 61 crystals, our DFT code and VASP agreed within 0.05 eV on a centre and 1 point on a share nine times in ten, but another choice of orbitals often changes a share by 10 to 60% of itself, and typically moves a centre by 0.1 eV, or by 0.3 for an early metal's d and 0.7 for a metal's p."}, "notes": ["Our DFT code projects the states on free atoms' orbitals, made orthogonal by Löwdin's method, and our own script averages over energy, so counts and shares are approximate.", "A shell's centre is the mean energy of the middle 80% of its filled states, over all its element's atoms, and its marks are the means around their 10% and 90% points. Its count includes its share of the bonds, so a formally empty shell has one too.", "Energies are from the Fermi level, and states are counted down to −12 eV, or −17 for Ba 5p, Bi 6s and Bi 6p. A shell may have gaps between its marks, so its centre is a mean and needn't be a level. Weight in a distant band can pull a mark far out, and the centre too.", "Densities of states are of both spins, and are converged to about 5%, except beside narrow peaks and in dips. Those at the Fermi level are averaged over about 0.1 eV, so beside a steep edge they take in its tail.", "The rest of the states lies in shells that aren't named, such as most elements' outer s, or in no orbital, as between the atoms. Most metals' empty p shells aren't projected on, so their neighbours' counts and shares take in part of that weight.", "The empty d shell of Ba is projected on for the shares, and not for the counts.", "The d shell of Ba is wide enough to take in part of the neighbours' states, so its weight at the Fermi level can be too high.", "These states are calculated without spin–orbit coupling, which would split Ba 5p, Bi 6p and Pt 5d."], "structure": {"cell": {"a": 4.911, "c": 10.79}, "sites": [["Ba", "2g", 0, 0.5, 0.2406], ["Pd", "1a", 0, 0, 0], ["Pt", "1b", 0.5, 0.5, 0], ["Pt", "2g", 0, 0.5, 0.6234], ["Bi", "1c", 0.5, 0.5, 0.5], ["Bi", "1d", 0, 0, 0.5], ["Bi", "2g", 0, 0.5, 0.878]], "relaxed_in": "r²SCAN+rVV10", "starting_structure": "a calculated one from the Alexandria database"}, "values": {"filled_shells": {"Ba 5p": {"electrons_per_atom": 6.0, "centre_eV": -13.68, "lower_mark_eV": -13.9, "upper_mark_eV": -12.9}, "Pd 4d": {"electrons_per_atom": 9.5, "centre_eV": -2.77, "lower_mark_eV": -4.1, "upper_mark_eV": -1.5}, "Pt 5d": {"electrons_per_atom": 9.2, "centre_eV": -3.13, "lower_mark_eV": -4.5, "upper_mark_eV": -1.6}, "Bi 6s": {"electrons_per_atom": 1.8, "centre_eV": -11.23, "lower_mark_eV": -12.6, "upper_mark_eV": -5.4}, "Bi 6p": {"electrons_per_atom": 3.5, "centre_eV": -3.29, "lower_mark_eV": -5.8, "upper_mark_eV": -0.5}}, "states_at_the_fermi_level_per_eV_per_atom": 0.54, "mean_states_per_eV_per_atom_in_ranges_from_the_fermi_level": {"−1.5 to 0 eV": 0.58, "−0.3 to 0 eV": 0.53, "0 to 0.3 eV": 0.49, "0 to 1.5 eV": 0.36}, "shares_at_the_fermi_level_percent": {"Bi 6p": 42, "Pt 5d": 20, "Ba 5d": 18, "Pd 4d": 7, "Bi 6s": 4, "the rest": 9}, "states_at_the_fermi_level_per_eV_per_atom_of_its_element": {"Ba 5d": 0.48, "Pd 4d": 0.39, "Pt 5d": 0.37, "Bi 6s": 0.054, "Bi 6p": 0.56}}, "ground_state": {"method": "r²SCAN+rVV10", "program": "our DFT code", "energy_above_hull_meV_per_atom": 9, "magnetic_order": "none"}, "notes_on_the_results": {"notes": ["Within 1.5 eV of the Fermi level the density of states, per eV and atom and averaged over about 0.1 eV, is highest (0.69) at −1.25 eV. Within 1.5 eV of the Fermi level it is lowest (0.22) at the upper end of that range."]}, "run_times": {"this_property": ["Our DFT code, r²SCAN+rVV10 single point with density of states, 2 runs (10 atoms, 196 k-points, 1,176-point k-mesh for the density of states): 46 to 53 s each on 16 vCPUs (AMD EPYC).", "Of these, the runs added for the analysis of the shells (methods run: r²SCAN+rVV10) used 14 vCPU-minutes.", "Of these, the runs added for the analysis of the Fermi level (methods run: r²SCAN+rVV10) used 12 vCPU-minutes.", "A calculation may also rest on runs that weren't added for it."]}}